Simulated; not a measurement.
{"formula": "Ag2Al5", "space_group": "R-3m", "property": "phonon-limited electrical resistivity", "method": {"name": "Harmonic phonons and their coupling to the electrons by linear response in r²SCAN, without spin–orbit coupling, and then the Boltzmann equation, whose result our own script scales to the converged plasma energy", "program": "dft", "known_error": "In our tests it gave 0.35 to 1.6 times the measured resistivities of 37 compounds, and typically 0.85 times."}, "notes": ["The mesh of phonons stands for a supercell 12 Å wide. The electrons' smearing of 0.4 eV, with which the phonons were calculated, can hide a weak charge-density wave. For the sums over the Fermi surface, the phonons and their coupling were interpolated onto a much denser mesh.", "The resistivity that is given without an axis is the inverse of the conductivity's mean over directions, the mean free path is a mean too, and the plasma energy a root mean square.", "The wire is a square one along the best of three directions at right angles, whose walls scatter every electron diffusely. Wires in other directions may differ: in our two tests on cubic metals, they gave up to 7% more in NiAl, and about twice as much in ReO₃.", "In our tests on 20 superconductors, λ in r²SCAN was typically 1.5 times the value inferred from experiment."], "caution": "Some of these results are doubtful; see the notes after them.", "structure": {"cell": {"a": 2.901, "c": 46.973}, "sites": [["Ag", "6c", 0, 0, 0.4286], ["Al", "3a", 0, 0, 0], ["Al", "6c", 0, 0, 0.1428], ["Al", "6c", 0, 0, 0.2858]], "relaxed_in": "r²SCAN", "starting_structure": "a calculated one from the Alexandria database"}, "values": {"resistivity_300K_microohm_cm": 7.1, "resistivity_by_axis_300K_microohm_cm": {"a": 6.5, "c": 8.6}, "resistivity_rise_300K_percent_per_K": 0.38, "resistivity_77K_microohm_cm": 0.88, "resistivity_of_8nm_wire_along_best_of_three_axes_300K_microohm_cm": 15, "current_weighted_mean_free_path_300K_nm": 14, "drude_lifetime_300K_fs": 11, "electronic_thermal_conductivity_by_wiedemann_franz_300K_W_per_m_K": 100, "plasma_energy_eV": 8.0, "plasma_energy_by_axis_eV": {"a": 8.2, "c": 7.6}, "root_mean_square_fermi_speed_1e6_m_per_s": 1.08, "states_of_both_spins_at_fermi_level_per_eV_per_atom": 0.34, "electron_phonon_coupling_lambda": 0.42, "transport_electron_phonon_coupling": 0.41, "phonon_energy_below_which_half_of_the_transport_coupling_lies_meV": 24, "phonon_energy_below_which_half_of_the_resistivity_at_77K_lies_meV": 14}, "ground_state": {"method": "r²SCAN", "program": "dft", "energy_above_hull_meV_per_atom": 13, "magnetic_order": "none"}, "notes_on_the_results": {"notes": ["In μΩ cm, the resistivity is 1207 times the transport coupling, λ_tr, over the square of the plasma energy in eV, times 0.93 for how fully 300 K excites the phonons, and times 0.99 for the rest: the current favours the states that scatter least, and the bands change within kT of the Fermi level. The rise with temperature and the value at 77 K are by Ziman's formula, which at 77 K lay 10 to 80% above the full Boltzmann equation in our tests.", "The mean free path isn't scaled to the converged plasma energy, and its convergence with the mesh for the Fermi surface wasn't checked. With an eighth of the points on the mesh for the Fermi surface, the resistivity comes out within 1%, and the wire's differs by 1%. The full mesh's density of states is within 3% of the converged one. The phonons' own mesh wasn't refined. At q = (0, 0, 1.5) and q = (0.5, 0, 0.5) in the reciprocal axes of the cell that is given, where a distortion would double the primitive cell, the phonons are merely interpolated, so an instability there could be missed."]}, "run_times": {"this_property": ["r²SCAN single point, 2 runs (7 atoms): 6 s (100 k-points) and 17 s (968 k-points) on 4 vCPUs (Intel Xeon).", "r²SCAN relaxation (7 atoms, 338 k-points, 5 steps): 19 s on 4 vCPUs (Intel Xeon).", "r²SCAN relaxation (7 atoms, 968 k-points, 6 steps): 8 s on 16 vCPUs (Intel Xeon).", "r²SCAN DFPT electron–phonon coupling with its ground state, Boltzmann resistivity and Eliashberg equations (7 atoms, 432 k-points, 16-point q-mesh, 8,192-point fine k- and q-mesh): 25 min on 60 vCPUs (Intel Xeon).", "Together these used 25 vCPU-hours."]}}